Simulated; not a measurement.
{"material": "amorphous La₆₆Al₂₁Ti₁₃ oxide", "family": "amorphous high-κ oxides", "design": {"base": "La", "second": "Ti", "second_percent": 13, "third": "Al", "third_percent": 21, "fourth": null, "fourth_percent": 0, "nitrogen": 0}, "nominal_atomic_percent": {"Al": 8.19, "La": 25.73, "O": 61.01, "Ti": 5.07}, "method": "One cell of this glass, which learned potentials quenched from the melt and DFT then relaxed. One cell's values scatter about the glass's. Springs kept the hot anions from pairing. So fast a quench leaves more disorder than a real glass has, and the composition may really crystallise or unmix. VASP then calculated the cells in r²SCAN+rVV10 at one k-point, without spin. A cell counts as relaxed if no force is over 0.15 eV/Å. A learned potential proposes how the ions follow a strain or a field, and directions in which it slides are pinned. That can leave one cell's modulus a fifth too high. The moduli are Voigt's averages, an upper bound. Neighbours are counted within 1.32 times the cation's usual distance to its three nearest anions, and their means are over the cations. The mean bond length averages each kind of bond's median. The formation energy is from the elements' crystals and molecules, whose runs had their own cutoff and k-meshes, with no correction. The electrons' responses are plain r²SCAN's. The spectrum is of independent electrons on a finer mesh, with the empty bands raised by HSE06's shift. Tauc's line is fitted where α is 30,000 to 200,000 per cm, and no gap is given where it ends well below the cells' lowest transitions. The index is at 633 nm, from ε∞ in a finite field, with that spectrum's dispersion.", "check_against_measurements": {"summary": "Against measurements on dense films and bulk glasses of oxides and oxynitrides, this method's mean error, and its root-mean-square error in a change, were: density 1% low and 5% (45 cases); Young's modulus 18% low and 21% (29 cases); index 1% high and 3% (34 cases); dielectric constant κ 3% low and 37% (76 cases); Tauc gap 13% low and 23% (31 cases, and 1 with no value). Over amorphous materials of all sorts, they were 1% high and 2% for 50 bond lengths, and 1% high and 13% for 53 coordination numbers. No formation energy or thermal conductivity was compared.", "properties": {"density": {"bar": "met", "least_change_taken_as_resolved": "12%"}, "Young's modulus": {"bar": "missed, with an error in a change of 21% (23% among films), against a bar of 11% and 64% for predicting no change", "least_change_taken_as_resolved": "26%"}, "refractive index": {"bar": "missed, with an error in a change of 4.1% among films, against a bar of 3.5% and 19% for predicting no change", "least_change_taken_as_resolved": "7%"}, "dielectric constant κ": {"bar": "missed, with an error in a change of 37% (45% among films), against a bar of 15% and 90% for predicting no change", "least_change_taken_as_resolved": "57%"}, "Tauc gap": {"bar": "missed, with an error in a change of 23%, against a bar of 9% and 39% for predicting no change", "least_change_taken_as_resolved": "26%"}, "mean bond length": {"bar": "missed, with an error in a change of 2.7% among films, against a bar of 2% and 22% for predicting no change", "least_change_taken_as_resolved": "4%"}, "mean coordination number": {"bar": "missed, with an error in a change of 13% (15% among films), against a bar of 10% and 69% for predicting no change", "least_change_taken_as_resolved": "17%"}}}, "known_limit": "In the comparison with measurements, five of nine films with much La or Zr had a calculated κ of 1.6 to 1.8 times the measured one, though two of LaLuO₃ had a third too little. So a rise in κ that comes from adding either may not be real.", "atoms_in_the_cell": {"Al": 8, "La": 26, "O": 61, "Ti": 5}, "density_g_per_cm3": 5.509, "youngs_modulus_gpa": 97.946, "mean_coordination": 6.128, "mean_bond_length_angstrom": 2.315, "formation_energy_ev_per_atom": -3.589, "bulk_modulus_gpa": 92.529, "shear_modulus_gpa": 37.001, "failures": [], "structure_from_the_learned_potential": {"cubic_cell_side_angstrom": 11.493, "positions_angstrom": {"Al": [[0.299, 3.564, 8.427], [8.306, 1.077, 8.459], [9.2, 6.544, 5.462], [11.051, 9.076, 4.739], [3.567, 8.279, 6.635], [0.336, 5.869, 10.814], [8.06, 0.341, 11.409], [4.666, 11.492, 10.768]], "La": [[5.282, 5.872, 11.273], [5.528, 11.062, 7.103], [5.427, 2.303, 1.262], [2.271, 1.094, 7.662], [7.375, 4.914, 2.325], [2.933, 5.742, 8.657], [8.739, 4.186, 10.451], [9.219, 3.499, 6.447], [6.369, 6.596, 7.256], [8.627, 8.025, 10.844], [7.635, 0.602, 3.696], [1.234, 4.526, 5.368], [10.894, 11.283, 9.718], [2.07, 0.392, 1.567], [4.371, 6.187, 4.013], [4.404, 2.103, 4.499], [10.575, 2.459, 2.017], [5.329, 2.919, 8.936], [10.219, 10.192, 1.858], [11.147, 0.804, 5.219], [2.413, 4.354, 1.907], [2.325, 9.226, 10.218], [5.211, 9.624, 1.998], [11.396, 7.369, 8.048], [10.815, 6.098, 2.767], [8.699, 9.793, 6.894]], "O": [[7.513, 6.029, 0.064], [6.504, 2.871, 3.336], [2.946, 3.278, 8.592], [7.377, 11.07, 8.534], [0.781, 10.032, 5.547], [4.261, 7.627, 9.867], [7.457, 2.495, 7.853], [0.818, 1.972, 9.313], [3.712, 10.548, 0.404], [9.823, 10.299, 4.492], [3.157, 8.357, 4.802], [0.061, 0.451, 2.818], [9.526, 2.11, 4.339], [2.203, 7.911, 7.688], [0.877, 5.161, 7.605], [3.389, 10.229, 6.464], [9.369, 4.29, 1.317], [9.207, 7.956, 2.026], [10.04, 3.696, 8.546], [3.401, 2.231, 2.328], [10.547, 5.314, 5.194], [0.486, 3.831, 3.203], [7.23, 11.16, 5.688], [3.774, 1.517, 10.56], [6.281, 7.344, 2.887], [6.266, 0.369, 11.421], [7.459, 9.796, 2.859], [8.58, 6.152, 3.807], [0.558, 10.429, 0.201], [4.944, 4.92, 1.928], [5.338, 0.3, 2.985], [6.438, 3.559, 11.043], [6.208, 8.822, 11.277], [1.865, 6.328, 3.645], [4.142, 6.474, 6.371], [3.44, 4.146, 4.454], [0.872, 4.364, 10.038], [8.784, 1.395, 10.162], [8.435, 5.672, 6.79], [5.356, 5.176, 8.842], [1.29, 2.485, 0.558], [5.19, 8.656, 7.428], [4.489, 1.638, 6.923], [1.44, 10.747, 8.833], [0.411, 2.655, 6.706], [3.453, 7.736, 2.011], [0.673, 5.781, 1.001], [10.41, 7.886, 5.838], [3.329, 4.277, 11.086], [1.316, 7.106, 10.05], [10.2, 6.253, 10.236], [7.841, 7.974, 5.341], [10.116, 9.148, 8.785], [7.189, 7.968, 8.956], [4.623, 10.448, 9.376], [2.263, 0.79, 5.034], [9.026, 10.351, 11.296], [2.628, 10.118, 3.119], [0.254, 8.496, 3.214], [9.71, 0.556, 7.453], [8.695, 0.89, 1.498]], "Ti": [[2.437, 10.467, 4.954], [2.181, 8.131, 3.195], [7.841, 8.096, 3.407], [5.608, 8.801, 9.561], [2.165, 2.933, 10.451]]}}, "structure_relaxed_by_dft": {"cubic_cell_side_angstrom": 11.498, "positions_angstrom": {"Al": [[0.308, 3.558, 8.422], [8.312, 1.072, 8.474], [9.186, 6.54, 5.462], [11.055, 9.072, 4.749], [3.571, 8.296, 6.634], [0.337, 5.877, 10.814], [8.071, 0.327, 11.424], [4.676, 11.494, 10.783]], "La": [[5.273, 5.9, 11.289], [5.539, 11.07, 7.113], [5.426, 2.324, 1.245], [2.28, 1.085, 7.659], [7.387, 4.926, 2.315], [2.942, 5.755, 8.649], [8.742, 4.193, 10.451], [9.231, 3.47, 6.458], [6.368, 6.614, 7.274], [8.619, 8.029, 10.846], [7.639, 0.59, 3.688], [1.236, 4.516, 5.367], [10.896, 11.282, 9.708], [2.069, 0.393, 1.564], [4.362, 6.202, 4.02], [4.395, 2.077, 4.49], [10.564, 2.463, 2.036], [5.319, 2.925, 8.949], [10.236, 10.176, 1.858], [11.158, 0.787, 5.2], [2.412, 4.343, 1.904], [2.318, 9.223, 10.227], [5.215, 9.62, 2.0], [11.406, 7.356, 8.029], [10.833, 6.11, 2.768], [8.709, 9.797, 6.901]], "O": [[7.51, 6.037, 0.058], [6.506, 2.88, 3.333], [2.936, 3.276, 8.596], [7.386, 11.065, 8.558], [0.78, 10.036, 5.547], [4.263, 7.637, 9.854], [7.454, 2.49, 7.88], [0.819, 1.974, 9.31], [3.713, 10.552, 0.405], [9.829, 10.296, 4.49], [3.194, 8.395, 4.796], [0.056, 0.456, 2.808], [9.54, 2.113, 4.337], [2.191, 7.912, 7.669], [0.882, 5.151, 7.61], [3.379, 10.237, 6.489], [9.369, 4.289, 1.29], [9.207, 7.953, 2.015], [10.051, 3.695, 8.553], [3.403, 2.228, 2.317], [10.557, 5.339, 5.219], [0.473, 3.857, 3.203], [7.252, 11.2, 5.708], [3.807, 1.531, 10.589], [6.27, 7.354, 2.892], [6.277, 0.358, 11.451], [7.463, 9.795, 2.846], [8.597, 6.162, 3.798], [0.558, 10.427, 0.202], [4.949, 4.924, 1.926], [5.317, 0.267, 3.046], [6.448, 3.558, 11.06], [6.199, 8.815, 11.285], [1.881, 6.345, 3.672], [4.149, 6.494, 6.385], [3.447, 4.142, 4.455], [0.862, 4.364, 10.043], [8.797, 1.388, 10.178], [8.382, 5.631, 6.746], [5.361, 5.184, 8.855], [1.276, 2.476, 0.553], [5.191, 8.68, 7.423], [4.499, 1.637, 6.93], [1.457, 10.761, 8.856], [0.402, 2.648, 6.704], [3.465, 7.736, 2.0], [0.683, 5.803, 0.997], [10.382, 7.898, 5.849], [3.32, 4.295, 11.087], [1.321, 7.105, 10.041], [10.206, 6.265, 10.235], [7.827, 7.962, 5.346], [10.141, 9.157, 8.765], [7.206, 7.996, 8.945], [4.63, 10.467, 9.381], [2.261, 0.78, 5.044], [9.04, 10.344, 11.301], [2.597, 10.109, 3.108], [0.248, 8.478, 3.228], [9.721, 0.56, 7.469], [8.708, 0.88, 1.502]], "Ti": [[2.446, 10.455, 4.957], [2.192, 8.142, 3.181], [7.839, 8.094, 3.406], [5.616, 8.818, 9.561], [2.153, 2.943, 10.454]]}}, "run_times": ["melt and quench on the learned potential PET-MAD-S 1.6 (with VASP's single points, to correct its pressure), 6 runs (100 atoms): 4,519 to 8,918 s each on 4 vCPUs (AMD EPYC, Intel Xeon).", "r²SCAN+rVV10 relaxation in VASP, 6 runs (100 atoms): 498 to 3,023 s each on 16 vCPUs (AMD EPYC, Intel Xeon).", "r²SCAN response to a field in VASP, 4 runs (100 atoms): 2,038 to 3,104 s each on 16 vCPUs (AMD EPYC, Intel Xeon).", "r²SCAN+rVV10 force constants in VASP, 4 runs (100 atoms): 1,091 to 1,825 s each on 16 vCPUs (AMD EPYC, Intel Xeon).", "r²SCAN+rVV10 elastic constants in VASP, 6 runs (100 atoms): 1,856 to 4,074 s each on 16 vCPUs (AMD EPYC, Intel Xeon).", "HSE06 levels in VASP, 4 runs (100 atoms): 391 to 530 s each on 16 vCPUs (AMD EPYC, Intel Xeon).", "r²SCAN optical spectrum in VASP, 4 runs (100 atoms): 989 to 2,034 s each on 16 vCPUs (AMD EPYC, Intel Xeon).", "r²SCAN response to a field in VASP (again, by damped steps, as the Born charges had missed their sum rule) (100 atoms): 2,863 s on 16 vCPUs (Intel Xeon)."]}